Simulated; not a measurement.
{"formula": "RbSeH·H2O", "space_group": "Cmc2_1", "property": "refractive index and optical absorption", "method": {"name": "r²SCAN+rVV10 by independent particles, moved to HSE06's gap, without excitons, local fields, phonons or spin–orbit coupling", "program": "dft", "known_error": "In our tests on 54 crystals with direct gaps over 1.2 eV, it missed the refractive index measured below the gap by 3% on average, while Abbe numbers were about a quarter too high, and absorption near the edge was often only half the measured."}, "notes": ["The remaining notes are on the crystal's structure and ground state.", "The gap in r²SCAN+rVV10 is typically 20 to 30% too narrow, by our tests."], "structure": {"cell": {"a": 4.932, "b": 12.561, "c": 6.688}, "sites": [["Rb", "4a", 0, 0.1428, 0], ["O", "4a", 0, 0.2127, 0.4347], ["H", "4a", 0, 0.3959, 0.2682], ["H", "8b", 0.155, 0.1665, 0.471], ["Se", "4a", 0, 0.4403, 0.0651]], "relaxed_in": "r²SCAN+rVV10", "starting_structure": "a calculated one, made by putting other elements into a structure from the Materials Project or the Crystallography Open Database and relaxing it with the learned potential PET-OMat"}, "values": {"refractive_index_at_long_wavelengths": 1.72, "electronic_permittivity": 2.96, "refractive_index_at_589_nm": 1.76, "refractive_index_at_589_nm_by_polarisation": {"along a": 1.77, "along b": 1.74, "along c": 1.76}, "birefringence_at_long_wavelengths": 0.026, "birefringence_at_589_nm": 0.03, "abbe_number": 26, "onset_of_direct_absorption_at_1_per_μm_eV": 4.64, "onset_above_band_gap_eV": 0.54, "onset_of_direct_absorption_at_10_per_μm_eV": 5.47, "direct_absorption_at_589_nm_per_μm": 0, "efficiency_of_an_ideal_solar_cell_0.5_μm_thick_by_direct_absorption_percent": 0.0}, "ground_state": {"method": "r²SCAN+rVV10", "program": "dft", "energy_above_hull_meV_per_atom": 25, "magnetic_order": "none"}, "notes_on_the_results": {"notes": ["Every transition is moved up by 0.61 eV, which makes the least direct gap 4.09 eV, as in HSE06. That is also its band gap.", "The transition across r²SCAN+rVV10's least direct gap, at Γ, is forbidden or nearly so: its Kane energy 2|p|²/m is under 0.01 eV. The first transition at that point whose mean Kane energy is 1 eV or more lies 0.52 eV higher.", "Direct absorption that is under 1 per μm, but can still matter in a thick piece, begins at the least direct gap of 4.09 eV.", "Some polarisation reaches 1 per μm at 4.61 eV, and at 4.73 eV all of them do, a spread of 0.11 eV. By axis, it is first reached at 4.61 eV along a, 4.68 eV along b and 4.73 eV along c.", "Up to 11 eV, the mean ε₂, smoothed by 0.1 eV, has peaks of 4.3 at 6.0 eV, 3.6 at 6.6 eV and 3.6 at 9.3 eV.", "The onsets share the error of HSE06's gap. In our tests on crystals other than halides to which it gave 4 to 6 eV, HSE06 missed 14 measured band gaps by 0.4 eV on average, nearly always too narrow, and 28 edges of absorption by as much, either way."]}, "run_times": {"this_property": ["HSE06 single point with band energies (12 atoms, 36 k-points, bands at 4 k-points): 18 s on 16 vCPUs (Intel Xeon).", "r²SCAN+rVV10 single point with independent-particle optics (12 atoms, 96 k-points, 48-point k-mesh for the optics, 76 bands, k·p interpolation between the k-points): 36 s on 4 vCPUs (Intel Xeon).", "r²SCAN+rVV10 single point with independent-particle optics (12 atoms, 96 k-points, 1 k-point for the optics, 21 empty bands): 27 s on 4 vCPUs (Intel Xeon).", "Together these used 9.0 vCPU-minutes."]}}